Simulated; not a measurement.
{"formula": "SrMnCl6", "space_group": "C2/c", "property": "Bader charges", "method": {"name": "r²SCAN+U+rVV10 (U = 1.7 eV on Mn), with Bader's analysis of the density", "program": "our DFT code", "known_error": "In our tests on over 100 crystals, our DFT code's and VASP's mean charges of an element differed by 0.01 e in the median, and by about 0.3 e at most, in perchlorates, where our DFT code's match a calculation with all the electrons."}, "notes": ["A Bader charge is not an oxidation state: in a salt it's usually smaller, and in an alloy it also counts how the atoms share the space.", "Our own script averages the atoms' charges, and gives any maximum of the density on a bond between two like atoms of a non-metal or metalloid to those atoms.", "The remaining notes are on the crystal's structure and ground state.", "In our tests on five chlorides and bromides, the gap in r²SCAN with a U was up to 1.5 eV too narrow.", "r²SCAN+U+rVV10 can choose the wrong magnetic order, or give one to a crystal that really has none."], "structure": {"cell": {"a": 9.319, "b": 8.302, "c": 10.053, "beta": 92.13}, "sites": [["Sr", "4e", 0, 0.5297, 0.25], ["Mn", "4c", 0.25, 0.25, 0], ["Cl", "8f", 0.0238, 0.1839, 0.9272], ["Cl", "8f", 0.1874, 0.2224, 0.2176], ["Cl", "8f", 0.1872, 0.4829, 0.5015]], "relaxed_in": "r²SCAN+U+rVV10 (U = 1.7 eV on Mn)", "starting_structure": "a guess, made by putting other elements into another crystal's structure, and relaxing or resizing it with learned potentials"}, "values": {"mean_charges_e": {"Sr": 1.65, "Mn": 1.65, "Cl": -0.55}, "mean_basin_volumes_Å3": {"Sr": 18.3, "Mn": 8.3, "Cl": 28.0}}, "ground_state": {"method": "r²SCAN+U+rVV10", "program": "our DFT code", "energy_above_hull_meV_per_atom": 11, "magnetic_order": "ferromagnetic"}, "run_times": {"this_property": ["Our DFT code, r²SCAN+U+rVV10 single point with Bader charges (16 atoms, 100 k-points, spin-polarised): 34 s on 16 vCPUs (Intel Xeon)."]}}